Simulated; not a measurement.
{"formula": "Y3Mg3Ir2Al", "space_group": "P-62m", "property": "relaxed structure and formation energy", "method": {"name": "r²SCAN", "program": "our DFT code", "known_error": "On alloys and other crystals with few anions or none in our tests, it missed measured formation enthalpies by 0.05 eV per atom and volumes by 1.5% on average. Its competing phases and elements may have used any of our builds. Put on one zero, their energies agreed within 0.13 meV per atom in nine of ten, but about one magnetic run in fifty ended in another state."}, "notes": ["A learned potential took the relaxation's first steps, and DFT finished it. No distortion of lower symmetry was looked for, except any that an order of spins or orbitals brings, so the crystal may be unstable against one.", "The values with spin–orbit coupling rest on a further run, with no atom moved. All the others leave it out. In our tests on six compounds, our DFT code and VASP differed by 0.01 eV per atom on average in the coupling's effect on the formation energy.", "The hull is built from a list of measured and predicted phases of these elements, in the same method. Most of those were relaxed by a learned potential and then loosely by DFT, which in a few left the potential's cell as it was.", "In our tests the cohesive energies of 22 transition metals missed by 0.4 eV per atom on average, and a compound carries its elements' errors in proportion.", "The states at the Fermi level are averaged over about 0.1 eV.", "The formation energy is relative to hcp Y (ferromagnetic in r²SCAN, unlike the real metal; the moments lower that metal by about 40 meV per Y atom), hcp Mg, fcc Ir and fcc Al.", "Our list of phases has no other structure of this formula, so none was compared."], "structure": {"cell": {"a": 7.296, "c": 4.175}, "sites": [["Y", "3f", 0.4262, 0, 0], ["Mg", "3g", 0.7486, 0, 0.5], ["Ir", "2d", "1/3", "2/3", 0.5], ["Al", "1a", 0, 0, 0]], "relaxed_in": "r²SCAN", "before_relaxation": {"source": "a calculated one from the Open Quantum Materials Database", "space_group": "P-62m", "cell": {"a": 7.345, "c": 4.177}, "sites": [["Y", "3f", 0.4243, 0, 0], ["Mg", "3g", 0.7474, 0, 0.5], ["Ir", "2d", "1/3", "2/3", 0.5], ["Al", "1a", 0, 0, 0]]}}, "values": {"formation_energy_eV_per_atom": -0.519, "energy_above_hull_meV_per_atom": 102, "cohesive_energy_eV_per_atom": 4.44, "band_gap_eV": 0.0, "states_at_fermi_level_per_eV_per_atom": 0.53, "unenhanced_sommerfeld_coefficient_mJ_per_K2_per_mol_of_atoms": 1.25, "density_g_per_cm3": 6.48, "volume_Å3_per_atom": 21.38, "magnetic_order": "none", "formation_energy_with_spin_orbit_eV_per_atom": -0.506, "band_gap_with_spin_orbit_eV": 0.0, "states_at_fermi_level_with_spin_orbit_per_eV_per_atom": 0.56, "dimensions_of_bonding": 3, "is_polar": false, "nearest_neighbours_Å": {"Mg–Al": 2.78, "Mg–Ir": 2.78, "Y–Ir": 3.01}, "neighbours": {"Y": "4 Ir at 3.01 Å, 1 Al at 3.11 Å and 6 Mg (2 at 3.15 and 4 at 3.42 Å)", "Mg": "2 Al at 2.78 Å, 2 Ir at 2.78 Å, 6 Y (2 at 3.15 and 4 at 3.42 Å) and 2 Mg at 3.18 Å", "Ir": "3 Mg at 2.78 Å and 6 Y at 3.01 Å", "Al": "6 Mg at 2.78 Å and 3 Y at 3.11 Å"}, "shortest_distances_of_other_pairs_Å": {"Y–Y": 3.77}, "lowest_mixture_of_other_formulas": [{"formula": "Y6Mg23Ir", "space_group": "Fm-3m", "share_of_atoms": 0.305, "formation_energy_eV_per_atom": -0.154, "structure_is_by_analogy": true}, {"formula": "YMgIr", "space_group": "Pnma", "share_of_atoms": 0.298, "formation_energy_eV_per_atom": -0.714, "structure_is_from": "OQMD"}, {"formula": "Y6Ir5Al7", "space_group": "P6_3/mcm", "share_of_atoms": 0.286, "formation_energy_eV_per_atom": -0.984, "structure_is_by_analogy": true}, {"formula": "Y7Ir3", "space_group": "Pnma", "share_of_atoms": 0.111, "formation_energy_eV_per_atom": -0.713, "structure_is_by_analogy": true}], "energy_above_that_mixture_meV_per_atom": 102}, "notes_on_the_results": {"notes": ["No lower state came from starting with parallel or opposed spins."]}, "run_times": {"relaxation_and_ground_state": ["The learned potential PET-MAD, first guess at the structure, which DFT may not use (9 atoms): 10 s on 4 vCPUs (AMD EPYC).", "Our DFT code, r²SCAN single point, 11 runs: from 7 s (9 atoms, 250 k-points, light settings) to 43 s (18 atoms, 5×5×5 k-mesh, spin-polarised, light settings) on 4 vCPUs, summing to 3.5 min.", "Our DFT code, r²SCAN single point, 3 runs (18 atoms, spin-polarised, light settings): from 34 s (180 k-points) to 42 s (162 k-points) on 16 vCPUs (Intel Xeon), summing to 1.9 min.", "Our DFT code, r²SCAN relaxation (9 atoms, 225 k-points, 5 steps): 28 s on 4 vCPUs (Intel Xeon).", "Our DFT code, r²SCAN relaxation (9 atoms, 588 k-points, 4 steps): 17 s on 16 vCPUs (Intel Xeon).", "Our DFT code, r²SCAN single point with band energies (9 atoms, 360 k-points, bands at 120 k-points): 13 s on 16 vCPUs (Intel Xeon).", "Our DFT code, r²SCAN single point with density of states (9 atoms, 112 k-points, 896-point k-mesh for the density of states): 13 s on 4 vCPUs (AMD EPYC).", "Our DFT code, r²SCAN+SOC single point with density of states (9 atoms, 112 k-points, 896-point k-mesh for the density of states): 24 s on 16 vCPUs (Intel Xeon).", "Together these used 62 vCPU-minutes."]}}